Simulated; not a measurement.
{"material": "amorphous Ta₀.₉Ca₀.₁O₂.₃₅ on GaN", "family": "amorphous insulators on GaN and silicon carbide", "design": {"channel": "GaN", "host": "Ta", "guest": "Ca", "share": 0.1, "nitrogen": 0}, "what": "one periodic stack of amorphous Ta₀.₉Ca₀.₁O₂.₃₅ and GaN(0001), with two interfaces", "formula": "Ca3Ga120Ta28H18N120O82", "method": "Quenched from the melt with the learned potential PET-MAD, and partly relaxed in r²SCAN with the channel's inner planes held. The barriers use this stack's line-up, HSE06 edges for the channel, and dielectric-dependent PBE0 edges for the vibrating glass. The channel is two mirrored halves, whose backs are capped with hydrogen and face each other across a gap.", "check_against_measurements": {"summary": "Barriers for holes were compared with 18 photoemission values from three groups, mostly of simple oxides on GaN. A change of insulator within one group's values was 0.63 eV off, against 1.03 eV for predicting no change, but among the metal oxides alone it was hardly better than predicting no change. Barriers for electrons failed the same check (1.6 eV off, no better than no change), and oxynitrides, the interface's own dipole and the other properties are unchecked.", "properties": {"barrier for holes": {"bar": "missed, with an error in a change of 0.63 eV, where 0.5 was allowed and predicting no change gives 1.03", "least_change_taken_as_resolved": "0.65 eV"}}, "failed": {"barrier for electrons": "an error in a change of 1.63 eV, against a bar of 0.50 and 1.60 for predicting no change"}}, "known_limit": "Against 12 measured cases on GaN and SiC, ten of this method's conduction edges were within about 0.8 eV, as often high as low. MgO's was about 3 eV too low, and that of an oxide of Al and Ti 1.5 eV too high. So a change in the barrier for electrons between insulators was no better than predicting none.", "caveats": ["By our own rule, a cell is partly crystallised if its cations' strongest Bragg peak is over half a perfect crystal's. Glassy ones have 0.15 to 0.4 of it, and some lie between.", "The hybrid's gaps of these glasses can miss those of real films by about 2 eV either way. Silica's is 9.9 eV against a measured 8.9 (Afanas'ev and Stesmans, 2000), and MgO's barriers on GaN are 2.3 eV for holes and 0.1 for electrons, against a measured 1.2 and 2.8 (Supardan and colleagues, 2019)."], "against_photoemission": "This very pair wasn't compared. In the check's Ta₂O₅ on GaN, the insulator's conduction edge over the channel's valence edge is 0.78 eV above one group's measured value, and the barrier for holes is 0.44 eV above one group's measured value. This design may miss by another amount.", "quench_ps": 14.1, "partly_crystallised": false, "strongest_bragg_peak_of_the_cations": 0.268, "barriers_ev": {"electrons": 1.453, "holes": 1.12}, "r2scan_gap_at_one_k_point_ev": 2.361, "largest_force_left_ev_angstrom": 0.418, "structure_from_learned_potential": {"lattice_angstrom": [[9.567, 5.524, 0.0], [-9.567, 5.524, 0.0], [0.0, 0.0, 46.243]], "sites_fractional": [["Ga", 0.9995, 0.5032, 0.6063], ["Ga", 0.1711, 0.8405, 0.6084], ["Ga", 0.002, 0.0083, 0.6075], ["Ga", 0.1674, 0.3356, 0.6062], ["Ga", 0.3328, 0.6709, 0.6054], ["Ga", 0.3372, 0.1708, 0.6057], ["Ga", 0.5018, 0.5042, 0.6059], ["Ga", 0.6708, 0.8412, 0.6046], ["Ga", 0.5007, 0.0043, 0.6083], ["Ga", 0.6666, 0.3365, 0.6054], ["Ga", 0.8348, 0.6686, 0.6089], ["Ga", 0.8334, 0.1696, 0.6061], ["N", 0.1656, 0.6714, 0.5935], ["N", 0.3364, 0.0027, 0.5925], ["N", 0.1694, 0.1705, 0.5929], ["N", 0.3339, 0.5034, 0.5923], ["N", 0.5, 0.8372, 0.593], ["N", 0.5016, 0.3391, 0.5923], ["N", 0.6703, 0.6717, 0.5939], ["N", 0.8389, 0.0075, 0.5916], ["N", 0.666, 0.1677, 0.5926], ["N", 0.8342, 0.5058, 0.5925], ["N", 0.0009, 0.8381, 0.5953], ["N", 0.0013, 0.3359, 0.593], ["Ga", 0.1662, 0.6675, 0.5509], ["Ga", 0.334, 0.9998, 0.5508], ["Ga", 0.1669, 0.167, 0.5507], ["Ga", 0.3334, 0.5002, 0.5504], ["Ga", 0.4998, 0.8344, 0.5506], ["Ga", 0.5001, 0.3339, 0.5503], ["Ga", 0.6678, 0.6672, 0.5509], ["Ga", 0.8349, 0.0017, 0.5501], ["Ga", 0.666, 0.1661, 0.5506], ["Ga", 0.8335, 0.5012, 0.5506], ["Ga", 0.0002, 0.834, 0.5518], ["Ga", 0.0001, 0.3335, 0.5506], ["N", 0.0, 0.5, 0.5367], ["N", 0.1667, 0.8333, 0.5367], ["N", 0.0, 0.0, 0.5367], ["N", 0.1667, 0.3333, 0.5367], ["N", 0.3333, 0.6667, 0.5367], ["N", 0.3333, 0.1667, 0.5367], ["N", 0.5, 0.5, 0.5367], ["N", 0.6667, 0.8333, 0.5367], ["N", 0.5, 0.0, 0.5367], ["N", 0.6667, 0.3333, 0.5367], ["N", 0.8333, 0.6667, 0.5367], ["N", 0.8333, 0.1667, 0.5367], ["Ga", 0.0, 0.5, 0.4944], ["Ga", 0.1667, 0.8333, 0.4944], ["Ga", 0.0, 0.0, 0.4944], ["Ga", 0.1667, 0.3333, 0.4944], ["Ga", 0.3333, 0.6667, 0.4944], ["Ga", 0.3333, 0.1667, 0.4944], ["Ga", 0.5, 0.5, 0.4944], ["Ga", 0.6667, 0.8333, 0.4944], ["Ga", 0.5, 0.0, 0.4944], ["Ga", 0.6667, 0.3333, 0.4944], ["Ga", 0.8333, 0.6667, 0.4944], ["Ga", 0.8333, 0.1667, 0.4944], ["N", 0.1667, 0.6667, 0.4806], ["N", 0.3333, 1.0, 0.4806], ["N", 0.1667, 0.1667, 0.4806], ["N", 0.3333, 0.5, 0.4806], ["N", 0.5, 0.8333, 0.4806], ["N", 0.5, 0.3333, 0.4806], ["N", 0.6667, 0.6667, 0.4806], ["N", 0.8333, 1.0, 0.4806], ["N", 0.6667, 0.1667, 0.4806], ["N", 0.8333, 0.5, 0.4806], ["N", 0.0, 0.8333, 0.4806], ["N", 1.0, 0.3333, 0.4806], ["Ga", 0.1667, 0.6667, 0.4383], ["Ga", 0.3333, 1.0, 0.4383], ["Ga", 0.1667, 0.1667, 0.4383], ["Ga", 0.3333, 0.5, 0.4383], ["Ga", 0.5, 0.8333, 0.4383], ["Ga", 0.5, 0.3333, 0.4383], ["Ga", 0.6667, 0.6667, 0.4383], ["Ga", 0.8333, 1.0, 0.4383], ["Ga", 0.6667, 0.1667, 0.4383], ["Ga", 0.8333, 0.5, 0.4383], ["Ga", 0.0, 0.8333, 0.4383], ["Ga", 1.0, 0.3333, 0.4383], ["N", 0.0, 0.5, 0.4244], ["N", 0.1667, 0.8333, 0.4244], ["N", 0.0, 0.0, 0.4244], ["N", 0.1667, 0.3333, 0.4244], ["N", 0.3333, 0.6667, 0.4244], ["N", 0.3333, 0.1667, 0.4244], ["N", 0.5, 0.5, 0.4244], ["N", 0.6667, 0.8333, 0.4244], ["N", 0.5, 0.0, 0.4244], ["N", 0.6667, 0.3333, 0.4244], ["N", 0.8333, 0.6667, 0.4244], ["N", 0.8333, 0.1667, 0.4244], ["Ga", 0.0, 0.5, 0.3821], ["Ga", 0.1667, 0.8333, 0.3821], ["Ga", 0.0, 0.0, 0.3821], ["Ga", 0.1667, 0.3333, 0.3821], ["Ga", 0.3333, 0.6667, 0.3821], ["Ga", 0.3333, 0.1667, 0.3821], ["Ga", 0.5, 0.5, 0.3821], ["Ga", 0.6667, 0.8333, 0.3821], ["Ga", 0.5, 0.0, 0.3821], ["Ga", 0.6667, 0.3333, 0.3821], ["Ga", 0.8333, 0.6667, 0.3821], ["Ga", 0.8333, 0.1667, 0.3821], ["N", 0.1667, 0.6667, 0.3682], ["N", 0.3333, 1.0, 0.3682], ["N", 0.1667, 0.1667, 0.3682], ["N", 0.3333, 0.5, 0.3682], ["N", 0.5, 0.8333, 0.3682], ["N", 0.5, 0.3333, 0.3682], ["N", 0.6667, 0.6667, 0.3682], ["N", 0.8333, 1.0, 0.3682], ["N", 0.6667, 0.1667, 0.3682], ["N", 0.8333, 0.5, 0.3682], ["N", 0.0, 0.8333, 0.3682], ["N", 1.0, 0.3333, 0.3682], ["H", 0.3333, 1.0, 0.3462], ["H", 0.1667, 0.1667, 0.3462], ["H", 0.3333, 0.5, 0.3462], ["H", 0.5, 0.8333, 0.3462], ["H", 0.6667, 0.6667, 0.3462], ["H", 0.6667, 0.1667, 0.3462], ["H", 0.8333, 0.5, 0.3462], ["H", 0.0, 0.8333, 0.3462], ["H", 1.0, 0.3333, 0.3462], ["Ga", 0.0021, 0.5045, 0.9988], ["Ga", 0.1671, 0.8328, 0.0003], ["Ga", 0.9999, 0.9997, 0.9982], ["Ga", 0.1636, 0.3369, 0.0005], ["Ga", 0.3406, 0.6699, 0.9986], ["Ga", 0.3336, 0.1681, 0.0012], ["Ga", 0.4988, 0.4991, 0.0008], ["Ga", 0.6702, 0.8379, 0.0011], ["Ga", 0.503, 0.0022, 0.0013], ["Ga", 0.6669, 0.3356, 0.0011], ["Ga", 0.8329, 0.6713, 0.9972], ["Ga", 0.8323, 0.1659, 0.0025], ["N", 0.1721, 0.6684, 0.0129], ["N", 0.3339, 0.0008, 0.0141], ["N", 0.1659, 0.1688, 0.0125], ["N", 0.3328, 0.5013, 0.0138], ["N", 0.5027, 0.8366, 0.0141], ["N", 0.4996, 0.3327, 0.0148], ["N", 0.6658, 0.6668, 0.0135], ["N", 0.8382, 0.003, 0.015], ["N", 0.6656, 0.1688, 0.0151], ["N", 0.8347, 0.5051, 0.0125], ["N", 0.0012, 0.8335, 0.0132], ["N", 0.9969, 0.3365, 0.0145], ["Ga", 0.1677, 0.6667, 0.0555], ["Ga", 0.3334, 0.9999, 0.0563], ["Ga", 0.1658, 0.1665, 0.0556], ["Ga", 0.3333, 0.5005, 0.056], ["Ga", 0.5002, 0.8334, 0.0562], ["Ga", 0.5001, 0.3333, 0.0566], ["Ga", 0.6672, 0.6665, 0.0557], ["Ga", 0.8344, 0.0002, 0.0565], ["Ga", 0.6663, 0.167, 0.0568], ["Ga", 0.8342, 0.5015, 0.0553], ["Ga", 0.9998, 0.8332, 0.0555], ["Ga", 0.9995, 0.3342, 0.0563], ["N", 0.0, 0.5, 0.07], ["N", 0.1667, 0.8333, 0.07], ["N", 0.0, 0.0, 0.07], ["N", 0.1667, 0.3333, 0.07], ["N", 0.3333, 0.6667, 0.07], ["N", 0.3333, 0.1667, 0.07], ["N", 0.5, 0.5, 0.07], ["N", 0.6667, 0.8333, 0.07], ["N", 0.5, 0.0, 0.07], ["N", 0.6667, 0.3333, 0.07], ["N", 0.8333, 0.6667, 0.07], ["N", 0.8333, 0.1667, 0.07], ["Ga", 0.0, 0.5, 0.1123], ["Ga", 0.1667, 0.8333, 0.1123], ["Ga", 0.0, 0.0, 0.1123], ["Ga", 0.1667, 0.3333, 0.1123], ["Ga", 0.3333, 0.6667, 0.1123], ["Ga", 0.3333, 0.1667, 0.1123], ["Ga", 0.5, 0.5, 0.1123], ["Ga", 0.6667, 0.8333, 0.1123], ["Ga", 0.5, 0.0, 0.1123], ["Ga", 0.6667, 0.3333, 0.1123], ["Ga", 0.8333, 0.6667, 0.1123], ["Ga", 0.8333, 0.1667, 0.1123], ["N", 0.1667, 0.6667, 0.1262], ["N", 0.3333, 1.0, 0.1262], ["N", 0.1667, 0.1667, 0.1262], ["N", 0.3333, 0.5, 0.1262], ["N", 0.5, 0.8333, 0.1262], ["N", 0.5, 0.3333, 0.1262], ["N", 0.6667, 0.6667, 0.1262], ["N", 0.8333, 1.0, 0.1262], ["N", 0.6667, 0.1667, 0.1262], ["N", 0.8333, 0.5, 0.1262], ["N", 0.0, 0.8333, 0.1262], ["N", 1.0, 0.3333, 0.1262], ["Ga", 0.1667, 0.6667, 0.1685], ["Ga", 0.3333, 1.0, 0.1685], ["Ga", 0.1667, 0.1667, 0.1685], ["Ga", 0.3333, 0.5, 0.1685], ["Ga", 0.5, 0.8333, 0.1685], ["Ga", 0.5, 0.3333, 0.1685], ["Ga", 0.6667, 0.6667, 0.1685], ["Ga", 0.8333, 1.0, 0.1685], ["Ga", 0.6667, 0.1667, 0.1685], ["Ga", 0.8333, 0.5, 0.1685], ["Ga", 0.0, 0.8333, 0.1685], ["Ga", 1.0, 0.3333, 0.1685], ["N", 0.0, 0.5, 0.1823], ["N", 0.1667, 0.8333, 0.1823], ["N", 0.0, 0.0, 0.1823], ["N", 0.1667, 0.3333, 0.1823], ["N", 0.3333, 0.6667, 0.1823], ["N", 0.3333, 0.1667, 0.1823], ["N", 0.5, 0.5, 0.1823], ["N", 0.6667, 0.8333, 0.1823], ["N", 0.5, 0.0, 0.1823], ["N", 0.6667, 0.3333, 0.1823], ["N", 0.8333, 0.6667, 0.1823], ["N", 0.8333, 0.1667, 0.1823], ["Ga", 0.0, 0.5, 0.2247], ["Ga", 0.1667, 0.8333, 0.2247], ["Ga", 0.0, 0.0, 0.2247], ["Ga", 0.1667, 0.3333, 0.2247], ["Ga", 0.3333, 0.6667, 0.2247], ["Ga", 0.3333, 0.1667, 0.2247], ["Ga", 0.5, 0.5, 0.2247], ["Ga", 0.6667, 0.8333, 0.2247], ["Ga", 0.5, 0.0, 0.2247], ["Ga", 0.6667, 0.3333, 0.2247], ["Ga", 0.8333, 0.6667, 0.2247], ["Ga", 0.8333, 0.1667, 0.2247], ["N", 0.1667, 0.6667, 0.2385], ["N", 0.3333, 1.0, 0.2385], ["N", 0.1667, 0.1667, 0.2385], ["N", 0.3333, 0.5, 0.2385], ["N", 0.5, 0.8333, 0.2385], ["N", 0.5, 0.3333, 0.2385], ["N", 0.6667, 0.6667, 0.2385], ["N", 0.8333, 1.0, 0.2385], ["N", 0.6667, 0.1667, 0.2385], ["N", 0.8333, 0.5, 0.2385], ["N", 0.0, 0.8333, 0.2385], ["N", 1.0, 0.3333, 0.2385], ["H", 0.3333, 1.0, 0.2606], ["H", 0.1667, 0.1667, 0.2606], ["H", 0.3333, 0.5, 0.2606], ["H", 0.5, 0.8333, 0.2606], ["H", 0.6667, 0.6667, 0.2606], ["H", 0.6667, 0.1667, 0.2606], ["H", 0.8333, 0.5, 0.2606], ["H", 0.0, 0.8333, 0.2606], ["H", 1.0, 0.3333, 0.2606], ["O", 0.0735, 0.176, 0.8601], ["O", 0.0778, 0.0516, 0.7931], ["O", 0.6653, 0.6572, 0.706], ["O", 0.6721, 0.093, 0.9008], ["O", 0.8329, 0.6618, 0.6497], ["O", 0.7997, 0.3634, 0.75], ["O", 0.3403, 0.1538, 0.9598], ["Ta", 0.663, 0.9984, 0.6696], ["O", 0.8217, 0.032, 0.6974], ["O", 0.5131, 0.181, 0.86], ["O", 0.0287, 0.5569, 0.8901], ["O", 0.1435, 0.501, 0.7315], ["Ta", 0.8555, 0.4546, 0.7978], ["O", 0.5548, 0.1105, 0.7469], ["O", 0.534, 0.8609, 0.7399], ["O", 0.369, 0.542, 0.7047], ["O", 0.2018, 0.8732, 0.6475], ["O", 0.3253, 0.6518, 0.6457], ["O", 0.6993, 0.901, 0.6421], ["Ta", 0.5131, 0.3206, 0.8336], ["O", 0.794, 0.1542, 0.9636], ["Ta", 0.9089, 0.1347, 0.8794], ["Ta", 0.2485, 0.3575, 0.8789], ["O", 0.5536, 0.3737, 0.7456], ["O", 0.3705, 0.1673, 0.809], ["Ta", 0.0185, 0.4835, 0.8543], ["Ta", 0.3116, 0.0253, 0.672], ["O", 0.9769, 0.2188, 0.7602], ["O", 0.9291, 0.3468, 0.8107], ["Ta", 0.6473, 0.6294, 0.8811], ["Ta", 0.9722, 0.5055, 0.7325], ["O", 0.4488, 0.7302, 0.8096], ["O", 0.8283, 0.7331, 0.8989], ["O", 0.9011, 0.5445, 0.8338], ["Ta", 0.3412, 0.0001, 0.9408], ["O", 0.1308, 0.3555, 0.9622], ["Ta", 0.3341, 0.5086, 0.6631], ["O", 0.1718, 0.038, 0.6916], ["Ta", 0.4305, 0.6858, 0.9208], ["O", 0.2917, 0.7692, 0.7658], ["O", 0.0218, 0.5671, 0.7727], ["O", 0.31, 0.9692, 0.9005], ["Ta", 0.6207, 0.8757, 0.8277], ["O", 0.7156, 0.9728, 0.7949], ["Ta", 0.2637, 0.6357, 0.7944], ["O", 0.4413, 0.842, 0.9054], ["Ta", 0.0686, 0.4216, 0.9327], ["O", 0.86, 0.346, 0.9224], ["O", 0.9356, 0.3816, 0.7006], ["Ta", 0.3934, 0.9284, 0.7413], ["O", 0.1975, 0.8536, 0.9602], ["O", 0.4369, 0.5528, 0.8873], ["O", 0.4922, 0.4514, 0.806], ["Ca", 0.7482, 0.0794, 0.7464], ["O", 0.4869, 0.5147, 0.6463], ["O", 0.6823, 0.1694, 0.6948], ["O", 0.6329, 0.4843, 0.8566], ["O", 0.6195, 0.7257, 0.9172], ["Ta", 0.4854, 0.3419, 0.9336], ["Ta", 0.249, 0.1225, 0.7783], ["O", 0.8302, 0.6919, 0.9576], ["O", 0.2699, 0.9928, 0.7557], ["Ta", 0.1435, 0.3348, 0.7435], ["O", 0.5013, 0.0138, 0.9599], ["O", 0.478, 0.4558, 0.9623], ["O", 0.8949, 0.2936, 0.8663], ["O", 0.1641, 0.6306, 0.8264], ["Ta", 0.4951, 0.0317, 0.8822], ["O", 0.5173, 0.9421, 0.8494], ["O", 0.0611, 0.2793, 0.9065], ["O", 0.982, 0.9749, 0.959], ["Ta", 0.5305, 0.7034, 0.719], ["O", 0.7344, 0.4421, 0.6958], ["O", 0.9174, 0.8567, 0.6951], ["O", 0.0193, 0.5291, 0.959], ["O", 0.6776, 0.3386, 0.6445], ["O", 0.8617, 0.9966, 0.9087], ["Ca", 0.9524, 0.1495, 0.8102], ["O", 0.1799, 0.4537, 0.8576], ["O", 0.2252, 0.4624, 0.7808], ["O", 0.9726, 0.4763, 0.6454], ["Ta", 0.5967, 0.5139, 0.773], ["O", 0.6551, 0.7467, 0.8496], ["Ta", 0.8277, 0.6642, 0.6894], ["O", 0.5163, 0.1792, 0.9189], ["O", 0.63, 0.4756, 0.9118], ["O", 0.3933, 0.6886, 0.96], ["O", 0.2736, 0.2758, 0.7559], ["O", 0.1863, 0.3534, 0.6468], ["Ta", 0.6988, 0.1996, 0.9372], ["O", 0.3439, 0.9076, 0.7033], ["O", 0.1029, 0.2317, 0.7075], ["O", 0.5521, 0.6438, 0.7575], ["Ta", 0.8216, 0.3411, 0.6664], ["O", 0.6565, 0.337, 0.8073], ["O", 0.3497, 0.3162, 0.8535], ["Ta", 0.8233, 0.8509, 0.9367], ["O", 0.6999, 0.86, 0.9625], ["O", 0.0049, 0.0535, 0.6467], ["Ca", 0.8748, 0.5733, 0.9227], ["O", 0.2388, 0.5406, 0.9149], ["O", 0.3274, 0.3038, 0.9128], ["Ta", 0.005, 0.0541, 0.6862], ["O", 0.5476, 0.8194, 0.6876], ["O", 0.7941, 0.0212, 0.8487], ["O", 0.7823, 0.5888, 0.7805], ["O", 0.3519, 0.1627, 0.6446], ["O", 0.5104, 0.0076, 0.6495], ["O", 0.4507, 0.1891, 0.699], ["Ta", 0.6113, 0.2744, 0.7194], ["O", 0.8154, 0.1793, 0.647], ["O", 0.9695, 0.6545, 0.7126], ["O", 0.6531, 0.3241, 0.9605]]}, "structure_after_r2scan": {"lattice_angstrom": [[9.567, 5.524, 0.0], [-9.567, 5.524, 0.0], [0.0, 0.0, 46.243]], "sites_fractional": [["Ga", 0.9987, 0.4999, 0.6059], ["Ga", 0.1704, 0.8364, 0.6076], ["Ga", 0.002, 0.0049, 0.6072], ["Ga", 0.1671, 0.3333, 0.6066], ["Ga", 0.333, 0.6685, 0.6055], ["Ga", 0.336, 0.1668, 0.6055], ["Ga", 0.5013, 0.5016, 0.606], ["Ga", 0.6699, 0.8381, 0.6043], ["Ga", 0.5005, 0.0013, 0.6086], ["Ga", 0.6661, 0.3337, 0.6049], ["Ga", 0.8349, 0.666, 0.609], ["Ga", 0.8326, 0.1665, 0.6055], ["N", 0.1654, 0.6675, 0.5932], ["N", 0.3364, 0.9997, 0.5922], ["N", 0.1692, 0.1687, 0.5929], ["N", 0.3337, 0.501, 0.5923], ["N", 0.4996, 0.8349, 0.5928], ["N", 0.5005, 0.3363, 0.5924], ["N", 0.6703, 0.6689, 0.5939], ["N", 0.8387, 0.0046, 0.5915], ["N", 0.665, 0.1648, 0.5922], ["N", 0.8338, 0.5035, 0.5923], ["N", 0.0005, 0.8351, 0.5949], ["N", 0.0012, 0.3331, 0.5928], ["Ga", 0.1664, 0.6671, 0.5508], ["Ga", 0.3343, 0.9996, 0.5507], ["Ga", 0.1669, 0.167, 0.5507], ["Ga", 0.3332, 0.4999, 0.5505], ["Ga", 0.4996, 0.8343, 0.5507], ["Ga", 0.4999, 0.3337, 0.5504], ["Ga", 0.6678, 0.6667, 0.551], ["Ga", 0.8349, 0.0014, 0.55], ["Ga", 0.6657, 0.1655, 0.5505], ["Ga", 0.8335, 0.5011, 0.5506], ["Ga", 0.9999, 0.8334, 0.5517], ["Ga", 0.0003, 0.3332, 0.5506], ["N", 0.0, 0.5, 0.5367], ["N", 0.1667, 0.8333, 0.5367], ["N", 0.0, 0.0, 0.5367], ["N", 0.1667, 0.3333, 0.5367], ["N", 0.3333, 0.6667, 0.5367], ["N", 0.3333, 0.1667, 0.5367], ["N", 0.5, 0.5, 0.5367], ["N", 0.6667, 0.8333, 0.5367], ["N", 0.5, 0.0, 0.5367], ["N", 0.6667, 0.3333, 0.5367], ["N", 0.8333, 0.6667, 0.5367], ["N", 0.8333, 0.1667, 0.5367], ["Ga", 0.0, 0.5, 0.4944], ["Ga", 0.1667, 0.8333, 0.4944], ["Ga", 0.0, 0.0, 0.4944], ["Ga", 0.1667, 0.3333, 0.4944], ["Ga", 0.3333, 0.6667, 0.4944], ["Ga", 0.3333, 0.1667, 0.4944], ["Ga", 0.5, 0.5, 0.4944], ["Ga", 0.6667, 0.8333, 0.4944], ["Ga", 0.5, 0.0, 0.4944], ["Ga", 0.6667, 0.3333, 0.4944], ["Ga", 0.8333, 0.6667, 0.4944], ["Ga", 0.8333, 0.1667, 0.4944], ["N", 0.1667, 0.6667, 0.4806], ["N", 0.3333, 1.0, 0.4806], ["N", 0.1667, 0.1667, 0.4806], ["N", 0.3333, 0.5, 0.4806], ["N", 0.5, 0.8333, 0.4806], ["N", 0.5, 0.3333, 0.4806], ["N", 0.6667, 0.6667, 0.4806], ["N", 0.8333, 1.0, 0.4806], ["N", 0.6667, 0.1667, 0.4806], ["N", 0.8333, 0.5, 0.4806], ["N", 0.0, 0.8333, 0.4806], ["N", 1.0, 0.3333, 0.4806], ["Ga", 0.1667, 0.6667, 0.4383], ["Ga", 0.3333, 1.0, 0.4383], ["Ga", 0.1667, 0.1667, 0.4383], ["Ga", 0.3333, 0.5, 0.4383], ["Ga", 0.5, 0.8333, 0.4383], ["Ga", 0.5, 0.3333, 0.4383], ["Ga", 0.6667, 0.6667, 0.4383], ["Ga", 0.8333, 1.0, 0.4383], ["Ga", 0.6667, 0.1667, 0.4383], ["Ga", 0.8333, 0.5, 0.4383], ["Ga", 0.0, 0.8333, 0.4383], ["Ga", 1.0, 0.3333, 0.4383], ["N", 0.0, 0.5, 0.4244], ["N", 0.1667, 0.8333, 0.4244], ["N", 0.0, 0.0, 0.4244], ["N", 0.1667, 0.3333, 0.4244], ["N", 0.3333, 0.6667, 0.4244], ["N", 0.3333, 0.1667, 0.4244], ["N", 0.5, 0.5, 0.4244], ["N", 0.6667, 0.8333, 0.4244], ["N", 0.5, 0.0, 0.4244], ["N", 0.6667, 0.3333, 0.4244], ["N", 0.8333, 0.6667, 0.4244], ["N", 0.8333, 0.1667, 0.4244], ["Ga", 0.0, 0.5, 0.3821], ["Ga", 0.1667, 0.8333, 0.3821], ["Ga", 0.0, 0.0, 0.3821], ["Ga", 0.1667, 0.3333, 0.3821], ["Ga", 0.3333, 0.6667, 0.3821], ["Ga", 0.3333, 0.1667, 0.3821], ["Ga", 0.5, 0.5, 0.3821], ["Ga", 0.6667, 0.8333, 0.3821], ["Ga", 0.5, 0.0, 0.3821], ["Ga", 0.6667, 0.3333, 0.3821], ["Ga", 0.8333, 0.6667, 0.3821], ["Ga", 0.8333, 0.1667, 0.3821], ["N", 0.1667, 0.6667, 0.3682], ["N", 0.3333, 1.0, 0.3682], ["N", 0.1667, 0.1667, 0.3682], ["N", 0.3333, 0.5, 0.3682], ["N", 0.5, 0.8333, 0.3682], ["N", 0.5, 0.3333, 0.3682], ["N", 0.6667, 0.6667, 0.3682], ["N", 0.8333, 1.0, 0.3682], ["N", 0.6667, 0.1667, 0.3682], ["N", 0.8333, 0.5, 0.3682], ["N", 0.0, 0.8333, 0.3682], ["N", 1.0, 0.3333, 0.3682], ["H", 0.3333, 1.0, 0.3462], ["H", 0.1667, 0.1667, 0.3462], ["H", 0.3333, 0.5, 0.3462], ["H", 0.5, 0.8333, 0.3462], ["H", 0.6667, 0.6667, 0.3462], ["H", 0.6667, 0.1667, 0.3462], ["H", 0.8333, 0.5, 0.3462], ["H", 0.0, 0.8333, 0.3462], ["H", 1.0, 0.3333, 0.3462], ["Ga", 0.9993, 0.5011, 0.0006], ["Ga", 0.1681, 0.8312, 0.9998], ["Ga", 0.9982, 0.9968, 0.9977], ["Ga", 0.1646, 0.3336, 0.0017], ["Ga", 0.339, 0.6656, 0.0007], ["Ga", 0.3335, 0.1625, 0.9997], ["Ga", 0.496, 0.4946, 0.0007], ["Ga", 0.6679, 0.8349, 0.0015], ["Ga", 0.5038, 0.0016, 0.0013], ["Ga", 0.6665, 0.3336, 0.0006], ["Ga", 0.8309, 0.6692, 0.9976], ["Ga", 0.834, 0.1655, 0.0021], ["N", 0.1707, 0.6664, 0.0133], ["N", 0.334, 0.9978, 0.0141], ["N", 0.1664, 0.1643, 0.0122], ["N", 0.3327, 0.4978, 0.0149], ["N", 0.5016, 0.8353, 0.0145], ["N", 0.4985, 0.3285, 0.0144], ["N", 0.663, 0.6636, 0.0135], ["N", 0.8375, 0.0013, 0.0147], ["N", 0.6676, 0.1682, 0.0148], ["N", 0.8321, 0.5032, 0.013], ["N", 0.0014, 0.8316, 0.0128], ["N", 0.9979, 0.3344, 0.0151], ["Ga", 0.1675, 0.6669, 0.0559], ["Ga", 0.3333, 0.9997, 0.0561], ["Ga", 0.1662, 0.1656, 0.0554], ["Ga", 0.3335, 0.4999, 0.0566], ["Ga", 0.5003, 0.8338, 0.0565], ["Ga", 0.4997, 0.3324, 0.0563], ["Ga", 0.6665, 0.6659, 0.0558], ["Ga", 0.8347, 0.0004, 0.0564], ["Ga", 0.6667, 0.1671, 0.0566], ["Ga", 0.833, 0.501, 0.0556], ["Ga", 0.9999, 0.833, 0.0553], ["Ga", 0.9996, 0.3337, 0.0567], ["N", 0.0, 0.5, 0.07], ["N", 0.1667, 0.8333, 0.07], ["N", 0.0, 0.0, 0.07], ["N", 0.1667, 0.3333, 0.07], ["N", 0.3333, 0.6667, 0.07], ["N", 0.3333, 0.1667, 0.07], ["N", 0.5, 0.5, 0.07], ["N", 0.6667, 0.8333, 0.07], ["N", 0.5, 0.0, 0.07], ["N", 0.6667, 0.3333, 0.07], ["N", 0.8333, 0.6667, 0.07], ["N", 0.8333, 0.1667, 0.07], ["Ga", 0.0, 0.5, 0.1123], ["Ga", 0.1667, 0.8333, 0.1123], ["Ga", 0.0, 0.0, 0.1123], ["Ga", 0.1667, 0.3333, 0.1123], ["Ga", 0.3333, 0.6667, 0.1123], ["Ga", 0.3333, 0.1667, 0.1123], ["Ga", 0.5, 0.5, 0.1123], ["Ga", 0.6667, 0.8333, 0.1123], ["Ga", 0.5, 0.0, 0.1123], ["Ga", 0.6667, 0.3333, 0.1123], ["Ga", 0.8333, 0.6667, 0.1123], ["Ga", 0.8333, 0.1667, 0.1123], ["N", 0.1667, 0.6667, 0.1262], ["N", 0.3333, 1.0, 0.1262], ["N", 0.1667, 0.1667, 0.1262], ["N", 0.3333, 0.5, 0.1262], ["N", 0.5, 0.8333, 0.1262], ["N", 0.5, 0.3333, 0.1262], ["N", 0.6667, 0.6667, 0.1262], ["N", 0.8333, 1.0, 0.1262], ["N", 0.6667, 0.1667, 0.1262], ["N", 0.8333, 0.5, 0.1262], ["N", 0.0, 0.8333, 0.1262], ["N", 1.0, 0.3333, 0.1262], ["Ga", 0.1667, 0.6667, 0.1685], ["Ga", 0.3333, 1.0, 0.1685], ["Ga", 0.1667, 0.1667, 0.1685], ["Ga", 0.3333, 0.5, 0.1685], ["Ga", 0.5, 0.8333, 0.1685], ["Ga", 0.5, 0.3333, 0.1685], ["Ga", 0.6667, 0.6667, 0.1685], ["Ga", 0.8333, 1.0, 0.1685], ["Ga", 0.6667, 0.1667, 0.1685], ["Ga", 0.8333, 0.5, 0.1685], ["Ga", 0.0, 0.8333, 0.1685], ["Ga", 1.0, 0.3333, 0.1685], ["N", 0.0, 0.5, 0.1823], ["N", 0.1667, 0.8333, 0.1823], ["N", 0.0, 0.0, 0.1823], ["N", 0.1667, 0.3333, 0.1823], ["N", 0.3333, 0.6667, 0.1823], ["N", 0.3333, 0.1667, 0.1823], ["N", 0.5, 0.5, 0.1823], ["N", 0.6667, 0.8333, 0.1823], ["N", 0.5, 0.0, 0.1823], ["N", 0.6667, 0.3333, 0.1823], ["N", 0.8333, 0.6667, 0.1823], ["N", 0.8333, 0.1667, 0.1823], ["Ga", 0.0, 0.5, 0.2247], ["Ga", 0.1667, 0.8333, 0.2247], ["Ga", 0.0, 0.0, 0.2247], ["Ga", 0.1667, 0.3333, 0.2247], ["Ga", 0.3333, 0.6667, 0.2247], ["Ga", 0.3333, 0.1667, 0.2247], ["Ga", 0.5, 0.5, 0.2247], ["Ga", 0.6667, 0.8333, 0.2247], ["Ga", 0.5, 0.0, 0.2247], ["Ga", 0.6667, 0.3333, 0.2247], ["Ga", 0.8333, 0.6667, 0.2247], ["Ga", 0.8333, 0.1667, 0.2247], ["N", 0.1667, 0.6667, 0.2385], ["N", 0.3333, 1.0, 0.2385], ["N", 0.1667, 0.1667, 0.2385], ["N", 0.3333, 0.5, 0.2385], ["N", 0.5, 0.8333, 0.2385], ["N", 0.5, 0.3333, 0.2385], ["N", 0.6667, 0.6667, 0.2385], ["N", 0.8333, 1.0, 0.2385], ["N", 0.6667, 0.1667, 0.2385], ["N", 0.8333, 0.5, 0.2385], ["N", 0.0, 0.8333, 0.2385], ["N", 1.0, 0.3333, 0.2385], ["H", 0.3333, 1.0, 0.2606], ["H", 0.1667, 0.1667, 0.2606], ["H", 0.3333, 0.5, 0.2606], ["H", 0.5, 0.8333, 0.2606], ["H", 0.6667, 0.6667, 0.2606], ["H", 0.6667, 0.1667, 0.2606], ["H", 0.8333, 0.5, 0.2606], ["H", 0.0, 0.8333, 0.2606], ["H", 1.0, 0.3333, 0.2606], ["O", 0.0533, 0.1666, 0.8606], ["O", 0.0628, 0.0136, 0.7959], ["O", 0.6653, 0.6456, 0.7047], ["O", 0.6748, 0.0952, 0.8993], ["O", 0.8345, 0.655, 0.6498], ["O", 0.7942, 0.344, 0.7468], ["O", 0.3461, 0.1368, 0.959], ["Ta", 0.6647, 0.9893, 0.6702], ["O", 0.8286, 0.0253, 0.6941], ["O", 0.5308, 0.1951, 0.8569], ["O", 0.0092, 0.5844, 0.8873], ["O", 0.1357, 0.4661, 0.7332], ["Ta", 0.8282, 0.41, 0.7936], ["O", 0.5436, 0.097, 0.7456], ["O", 0.5385, 0.8536, 0.7418], ["O", 0.3726, 0.5411, 0.7052], ["O", 0.1998, 0.8567, 0.6466], ["O", 0.3283, 0.6495, 0.6456], ["O", 0.6941, 0.8905, 0.6419], ["Ta", 0.4952, 0.3301, 0.8324], ["O", 0.8187, 0.176, 0.9624], ["Ta", 0.8803, 0.1254, 0.8799], ["Ta", 0.2175, 0.3302, 0.8794], ["O", 0.5471, 0.3628, 0.7427], ["O", 0.3578, 0.153, 0.812], ["Ta", 0.0178, 0.4929, 0.8563], ["Ta", 0.3131, 0.0095, 0.6707], ["O", 0.9718, 0.178, 0.761], ["O", 0.8352, 0.2519, 0.7996], ["Ta", 0.6198, 0.6125, 0.8847], ["Ta", 0.9723, 0.4853, 0.731], ["O", 0.4206, 0.714, 0.8091], ["O", 0.8035, 0.7208, 0.901], ["O", 0.8808, 0.4912, 0.8301], ["Ta", 0.3496, 0.977, 0.9377], ["O", 0.1387, 0.3497, 0.9633], ["Ta", 0.3352, 0.5067, 0.6636], ["O", 0.1738, 0.0185, 0.6913], ["Ta", 0.4101, 0.6809, 0.9233], ["O", 0.2776, 0.7274, 0.7602], ["O", 0.0154, 0.5259, 0.7743], ["O", 0.3106, 0.9813, 0.8969], ["Ta", 0.5876, 0.8452, 0.8289], ["O", 0.6983, 0.9361, 0.7977], ["Ta", 0.2334, 0.6036, 0.7922], ["O", 0.4174, 0.8513, 0.9162], ["Ta", 0.0538, 0.4037, 0.9364], ["O", 0.8543, 0.3469, 0.9203], ["O", 0.9432, 0.3753, 0.6984], ["Ta", 0.3884, 0.9047, 0.741], ["O", 0.2041, 0.846, 0.9596], ["O", 0.4131, 0.539, 0.8929], ["O", 0.4806, 0.4559, 0.806], ["Ca", 0.7361, 0.0785, 0.7567], ["O", 0.4852, 0.5103, 0.6462], ["O", 0.686, 0.1639, 0.6936], ["O", 0.6189, 0.4808, 0.857], ["O", 0.6024, 0.737, 0.9164], ["Ta", 0.4617, 0.3205, 0.9342], ["Ta", 0.2352, 0.0867, 0.7816], ["O", 0.8182, 0.6867, 0.9582], ["O", 0.2673, 0.9612, 0.7599], ["Ta", 0.1372, 0.3013, 0.7455], ["O", 0.5176, 0.0217, 0.9605], ["O", 0.4594, 0.4359, 0.9628], ["O", 0.8972, 0.2971, 0.8638], ["O", 0.1492, 0.6171, 0.8257], ["Ta", 0.4957, 0.0487, 0.8798], ["O", 0.4952, 0.9243, 0.8517], ["O", 0.0467, 0.2715, 0.9074], ["O", 0.9755, 0.9687, 0.9585], ["Ta", 0.5362, 0.6946, 0.7203], ["O", 0.7353, 0.4308, 0.6949], ["O", 0.9196, 0.8436, 0.6965], ["O", 0.9991, 0.5106, 0.9609], ["O", 0.6742, 0.3316, 0.6438], ["O", 0.8538, 0.9931, 0.9092], ["Ca", 0.931, 0.1062, 0.8114], ["O", 0.176, 0.4553, 0.8619], ["O", 0.2066, 0.4289, 0.7842], ["O", 0.9689, 0.4698, 0.6447], ["Ta", 0.5983, 0.4912, 0.773], ["O", 0.6235, 0.7247, 0.8517], ["Ta", 0.8296, 0.6513, 0.6896], ["O", 0.5166, 0.1726, 0.9182], ["O", 0.6084, 0.4605, 0.9125], ["O", 0.3924, 0.6687, 0.9626], ["O", 0.2653, 0.2423, 0.7592], ["O", 0.1868, 0.3516, 0.6471], ["Ta", 0.6991, 0.1986, 0.9372], ["O", 0.3423, 0.8921, 0.7032], ["O", 0.1077, 0.212, 0.7086], ["O", 0.5582, 0.6271, 0.7573], ["Ta", 0.818, 0.3329, 0.6653], ["O", 0.6264, 0.342, 0.8002], ["O", 0.3343, 0.3083, 0.8535], ["Ta", 0.8128, 0.8466, 0.9371], ["O", 0.6927, 0.8603, 0.963], ["O", 0.0084, 0.0401, 0.6466], ["Ca", 0.8568, 0.5622, 0.9237], ["O", 0.2085, 0.5498, 0.9191], ["O", 0.3068, 0.2817, 0.9124], ["Ta", 0.0079, 0.0381, 0.686], ["O", 0.5526, 0.8154, 0.6891], ["O", 0.771, 0.0067, 0.8507], ["O", 0.787, 0.572, 0.7752], ["O", 0.3449, 0.1479, 0.644], ["O", 0.5067, 0.9993, 0.6496], ["O", 0.4501, 0.1756, 0.6963], ["Ta", 0.6046, 0.2587, 0.7181], ["O", 0.8119, 0.172, 0.6458], ["O", 0.9732, 0.6397, 0.7129], ["O", 0.6537, 0.3225, 0.9599]]}, "definitions": "The barrier for holes is the channel's valence edge less the insulator's, and that for electrons is the insulator's conduction edge less the channel's. By our own rule, the glass's valence edge passes over one filled level for every 20 anions, which in oxides usually puts it 0.2 to 0.7 eV under the highest, and with nitrogen can put it further. Its conduction edge passes over up to as many empty levels that are spread over fewer than ten atoms.", "run_times": ["r²SCAN and HSE06 on the channel's crystal (4 atoms): 11 s on 16 vCPUs (Intel Xeon).", "melt, quench and vibrations of the glass with PET-MAD, 6 runs (97 atoms): 1,862 to 2,019 s each on 4 vCPUs (AMD EPYC).", "r²SCAN relaxation of the glass in the DFT code, 6 runs (97 atoms): 222 to 972 s each on 16 vCPUs (Intel Xeon).", "levels of the glass in the DFT code, once with HSE06 and twice with dielectric-dependent PBE0, 6 runs (97 atoms): 283 to 725 s each on 16 vCPUs (Intel Xeon).", "melt and quench of the insulator on the channel with PET-MAD, 10 runs (281 atoms): 801 to 2,322 s each on 16 vCPUs (AMD EPYC, Intel Xeon).", "r²SCAN relaxation of the stack in the DFT code, 10 runs (371 atoms): 545 to 1,282 s each on 16 vCPUs (Intel Xeon)."]}